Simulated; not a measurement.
{"material": "anatase TiO₂ with 4 F for O and 1 Ti vacancy in 16 formula units, in the lowest arrangement found, stress-free", "wanted": "its permittivity, soft modes and gap, as a capacitor's dielectric", "series": ["anatase TiO₂ with n times 4 F for O and 1 Ti vacancy, in the lowest arrangement found, stress-free: the share changes"], "method": "Plane-wave PAW DFT in VASP 6.6.1 (a patched build, r10), at 0 K and without spin, in a neutral periodic cell, Ti₁₅O₂₈F₄. It has a cutoff of 600 eV, mostly the GW potentials, a correction for Pulay stress, and 4 k-points, moved a quarter of a step off Γ. The learned potential PET-MAD relaxed a sample of 640 distinct arrangements of the added and missing atoms. It then searched for distortions from 222 shaken starts, and PBEsol relaxed its lowest 3 minima and went on from the lowest. The arrangements had two searches, of which the second and longer favoured symmetric ones, and replaced the first only if PBEsol put it 3 meV per formula unit lower. Each functional relaxed the atoms and the lattice itself, and went on downhill wherever a vibration at Γ was unstable, alone or with a strain, whose stiffness was taken from the learned potential. So only distortions with this cell's period were tried. Force constants are by central differences: along all 138 directions in PBEsol, and along the soft and polar ones (21 in r²SCAN+rVV10 and 25 in the LDA) in the others, with PBEsol's between the rest. Optical permittivities and Born charges are by perturbation theory, which VASP doesn't have for meta-GGAs. So each permittivity that is labelled r²SCAN+rVV10 has that functional's structure and forces, but PBEsol's optical part and Born charges on that structure. For fields of 1 MV/cm, the atoms are relaxed at fixed strain under the field's forces on their zero-field Born charges, with the symmetry that the field leaves. Gaps are on a finer mesh through Γ. A hybrid's is for the r²SCAN+rVV10 structure, as PBEsol's gap there plus the hybrid's change from it on a coarse mesh. The dielectric-dependent hybrid is PBE0 with its share of exact exchange set to 1 over PBEsol's mean optical permittivity there.", "definitions": "Permittivities are relative and at fixed strain, for one domain with classical ions at 0 K, and have no part from moving walls, hopping defects or carriers. a, b and c are the conventional axes of the ideal anatase structure, as this cell deforms them. Where it shears them, values along a, b and c are along the three perpendicular directions that lie nearest to them. A mean is a third of the trace. A numerical range is for every force constant being 0.1 eV/Å² stiffer or softer, and a permittivity is given as over a value where a direction that carries a dipole is too flat to resolve. The permittivity between two fields is the change in electric displacement over the change in field, each applied to the relaxed cell. An axis's soft mode is the lowest transverse vibration that gives at least a tenth of the ions' permittivity along it, or else the one that gives most. Where several give about a tenth, a slight change in the forces can change which that is. A negative frequency is an imaginary one. A polar distortion is one that allows a polarisation which the ions on their ideal sites wouldn't, and may be only a dopant's off-centring. Shifts are from the nearest ideal sites, less the anions' mean shift. Their polarisation has no part from the electrons, and includes that of the atoms that move around a dopant or vacancy, which isn't ferroelectricity. Space groups hold within 0.012 Å, and coordinations are Hoppe's effective ones. A cell's framework is the bonds of the cations on Ti's sites, up to 1.3 times each one's mean length. The cell counts as its phase while it keeps most of the ideal framework's bonds, gains few others, and keeps roughly its shape, so it may be tilted, distorted, or rebuilt around a dopant.", "known_errors": ["Against measurements, where the first method is judged by marks that were set beforehand. In these checks alone, a cell with any polar distortion counts as having a 1/ε of 0, since none of the measured crystals is ferroelectric.", "1/ε of rutile, anatase, SnO₂ and GeO₂ at room temperature, in r²SCAN+rVV10, PBEsol and the LDA: 7 values are off by a mean 27%, 31% and 21%, or with signs −23%, −31% and −19% (mark 20%). That misses.", "1/ε of rutile, titanates and BaZrO₃ under 50 K, in r²SCAN+rVV10, PBEsol and the LDA: 6 values are off by a mean 32%, 49% and 31%, or with signs −27%, −49% and −2.7% (mark 20%). That misses.", "1/ε between undoped oxides or their axes, in r²SCAN+rVV10, PBEsol and the LDA: 20 changes are off by 23%, 24% and 26% of their mean size (mark 50%); the sign is right in 20, 20 and 20 of 20 (mark 80%). That passes. Scored again afterwards, with each polar cell's own permittivity: 20 changes are off by 24%, 26% and 26% of their mean size; the sign is right in 20, 19 and 20 of 20.", "1/ε with doping or alloying, in rutile, perovskites and MgO, where Al in rutile has only a sign, in r²SCAN+rVV10, PBEsol and the LDA: 7 changes are off by 132%, 122% and 136% of their mean size (mark 50%); the sign is right in 8, 5 and 7 of 10 (mark 80%). That misses. Scored again afterwards, with each polar cell's own permittivity: 7 changes are off by 62%, 72% and 63% of their mean size; the sign is right in 8, 6 and 7 of 10.", "SrTiO₃'s permittivity between ±1 MV/cm at room temperature, from a fit that is probably extrapolated, and which of two directions in rutile a field lowers more, in r²SCAN+rVV10, PBEsol and the LDA: 1 value is off by 39%, 54% and 17%, or with signs 39%, 54% and 17% (mark 30%); the sign is right in 1, 1 and 1 of 1 (mark 100%). That misses.", "Undoped oxides' soft modes at room temperature, in r²SCAN+rVV10, PBEsol and the LDA: 11 values are off by a mean 17%, 27% and 15%, or with signs −14%, −27% and −9% (mark 15%). That misses.", "Undoped oxides' lattice constants at room temperature, in r²SCAN+rVV10, PBEsol and the LDA: 12 values are off by a mean 0.2%, 0.3% and 1.2%, or with signs −0.2%, −0.3% and −1.2% (mark 0.5%). That passes.", "Undoped oxides' optical permittivity, which for the first method is PBEsol's on its structure, in r²SCAN+rVV10, PBEsol and the LDA: 7 values are off by a mean 15%, 16% and 15%, or with signs 15%, 16% and 15% (mark 10%). That misses.", "Undoped oxides' gaps, mostly optical ones, in HSE06, the dielectric-dependent hybrid, r²SCAN+rVV10, PBEsol and the LDA: 18 values are off by a mean 8%, 6%, 29%, 42% and 40%, or with signs −2.6%, 3.0%, −29%, −42% and −40% (mark 10%); 11 changes are off by 38%, 20%, 38%, 48% and 43% of their mean size (mark 50%); the sign is right in 10, 11, 10, 9 and 10 of 11 (mark 80%). That passes.", "A ferroelectric cell's permittivity is that of one frozen domain. So a dopant or strain that makes it more polar can lower it here, and yet raise it at room temperature, by bringing the Curie point nearer. No such permittivity has a check against measurements.", "A finer k-mesh moved a soft mode's force constant by up to 0.1 eV/Å² in rutile, anatase and SrTiO₃, which is about 3% of a permittivity of 100, and 30% of one of 1,000. Equivalent axes can differ by as much. Four cases were repeated whole on finer meshes, which moved their gaps by under 1%.", "In the first 63 repeats in Quantum ESPRESSO, with other potentials, PBEsol's 1/ε differed by a median 3%. Soft crystals differed more: KTaO₃'s permittivity was about 330 here and 2,500 there, and BaO's 109 and 75.", "A doped cell is one arrangement, and not an average over them. So the arrangement, and the cell's shape, can decide the sign of a change, and of a trend with the share.", "The learned potential slightly favours polar forms. Of the first 135 cells that were searched again from another seed, two ended lower, by 1 and 4 meV per formula unit. "], "static_permittivity_along_a_b_c": {"r²SCAN+rVV10": [56.2, 56.2, 24.2], "PBEsol": [62.6, 62.6, 25.5], "LDA": [50.4, 50.4, 23.7]}, "mean_static_permittivity": {"r²SCAN+rVV10": 45.5, "PBEsol": 50.2, "LDA": 41.5}, "optical_permittivity_along_a_b_c": {"PBEsol on the r²SCAN+rVV10 structure": [6.12, 6.12, 5.73], "PBEsol": [6.1, 6.1, 5.72], "LDA": [6.16, 6.16, 5.75]}, "along b (the most polarisable axis in PBEsol)": {"static_permittivity's_numerical_range": {"r²SCAN+rVV10": [55.0, 57.6], "PBEsol": [61.0, 64.4], "LDA": [49.5, 51.5]}, "permittivity_between_fields_of_±1_MV_per_cm": {"r²SCAN+rVV10": 55.5, "PBEsol": 61.2, "LDA": 49.8}, "polarisation_gained_in_each_field_uC_per_cm2": {"r²SCAN+rVV10": [4.7, 4.94], "PBEsol": [5.17, 5.49], "LDA": [4.28, 4.36]}, "energy_stored_in_each_field_J_per_cm3": {"r²SCAN+rVV10": [2.32, 2.47], "PBEsol": [2.53, 2.73], "LDA": [2.12, 2.17]}}, "soft_mode_along_a_b_c_per_cm": {"r²SCAN+rVV10": [260, 260, 330], "PBEsol": [247, 247, 319], "LDA": [255, 255, 337]}, "its_share_of_the_ions'_permittivity": {"r²SCAN+rVV10": [0.17, 0.17, 0.26], "PBEsol": [0.15, 0.15, 0.36], "LDA": [0.16, 0.16, 0.32]}, "the_cell's_lowest_and_highest_optical_vibration_per_cm": {"PBEsol": [70, 821]}, "gap_eV": {"r²SCAN+rVV10": 2.56, "PBEsol": 2.16, "LDA": 2.13, "HSE06": 3.72, "dielectric-dependent hybrid": 3.68}, "dielectric-dependent_hybrid's_share_of_exact_exchange": 0.167, "space_group": {"r²SCAN+rVV10": "C2, whose arrangement is itself polar", "PBEsol": "C2, whose arrangement is itself polar", "LDA": "C2, whose arrangement is itself polar"}, "a_b_c_A": {"r²SCAN+rVV10": [3.791, 3.791, 9.436], "PBEsol": [3.788, 3.788, 9.471], "LDA": [3.758, 3.758, 9.365]}, "angles_deg": {"r²SCAN+rVV10": [89.8, 89.8, 90.0], "PBEsol": [89.9, 89.9, 90.0], "LDA": [89.8, 89.8, 90.0]}, "volume_per_formula_unit_A3": {"r²SCAN+rVV10": 33.9, "PBEsol": 33.97, "LDA": 33.06}, "mean_polar_shift_of_Ti_along_a_b_c_A": {"r²SCAN+rVV10": [0.006, -0.006, 0.0], "PBEsol": [0.005, -0.005, 0.0], "LDA": [0.006, -0.006, 0.0]}, "polarisation_of_the_ions'_shifts_by_formal_charges_uC_per_cm2": {"r²SCAN+rVV10": 1.7, "PBEsol": 1.6, "LDA": 1.8}, "what_explains_them_in_r²SCAN+rVV10": {"by_element": {"Ti": {"mean_bond_A": 1.937, "shortest_bond_A": 1.795, "coordination": 5.9, "largest_shift_A": 0.11, "mean_PBEsol_born_charge_along_a_b_c_e": [6.21, 6.21, 5.56]}, "O": {"largest_shift_A": 0.07, "mean_PBEsol_born_charge_along_a_b_c_e": [-3.07, -3.07, -2.79]}, "F": {"largest_shift_A": 0.27, "mean_PBEsol_born_charge_along_a_b_c_e": [-1.8, -1.8, -1.29]}}, "framework's_bonds": {"ideal": 90, "lost": 0, "new": 0}, "valence_edge": {"over_the_mean_potential_at_the_oxygen_cores_eV": 122.31, "elements'_shares": {"O": 0.95}}, "conduction_edge": {"over_the_mean_potential_at_the_oxygen_cores_eV": 124.87, "elements'_shares": {"Ti": 0.97}}}, "changes": {"from": "anatase TiO₂, stress-free", "1000 over the mean static permittivity": {"r²SCAN+rVV10": 1.0, "PBEsol": 0.6, "LDA": 1.7, "methods_agree_on_the_sign": "yes"}, "the permittivity between fields of ±1 MV/cm along the most polarisable axis": {"r²SCAN+rVV10": -1.8, "PBEsol": -1.4, "LDA": -3.3, "methods_agree_on_the_sign": "too close to tell"}, "the gap, in eV": {"r²SCAN+rVV10": 0.01, "PBEsol": 0.02, "LDA": 0.02, "HSE06": 0.03, "dielectric-dependent hybrid": 0.18, "methods_agree_on_the_sign": "too close to tell"}}, "r²SCAN+rVV10_structure": {"cell_A": [[7.581, 0.0, 0.011], [0.0, 7.581, 0.011], [0.013, 0.013, 9.436]], "fractional_positions": {"Ti": "0.9980 0.0039 0.0102; 0.2490 0.2523 0.4983; 0.9997 0.2356 0.2511; 0.2456 0.0022 0.7535; 0.9959 0.4926 0.9937; 0.2574 0.7541 0.5063; 0.2528 0.4972 0.7500; 0.4999 0.0007 0.9988; 0.7493 0.2501 0.5012; 0.5010 0.2490 0.2500; 0.7528 0.9972 0.7500; 0.4977 0.5010 0.0017; 0.7461 0.7520 0.4898; 0.5144 0.7503 0.2489; 0.7478 0.5044 0.7465", "O": "0.0008 0.0065 0.2035; 0.2519 0.2502 0.7092; 0.9992 0.2478 0.4592; 0.2475 0.9981 0.9605; 0.2484 0.0003 0.5400; 0.9996 0.2523 0.0347; 0.2494 0.2540 0.2910; 0.0001 0.0022 0.7878; 0.2546 0.7502 0.7093; 0.2490 0.5025 0.9592; 0.2475 0.5010 0.5408; 0.9998 0.4954 0.7907; 0.4961 0.0003 0.2106; 0.7482 0.2501 0.7069; 0.4996 0.2501 0.4593; 0.7516 0.9990 0.9609; 0.7510 0.9984 0.5391; 0.4999 0.2504 0.0407; 0.7497 0.2539 0.2894; 0.4999 0.0018 0.7931; 0.4960 0.5006 0.2090; 0.7478 0.7499 0.7122; 0.4977 0.7504 0.4653; 0.7497 0.5016 0.9600; 0.7519 0.5025 0.5395; 0.5022 0.7508 0.0408; 0.7435 0.7492 0.2965; 0.4998 0.4981 0.7908", "F": "0.0017 0.4950 0.2024; 0.0037 0.7502 0.4861; 0.9998 0.7463 0.0139; 0.2550 0.7483 0.2976"}}, "run_times": ["a search with the learned potential PET-MAD (47 atoms): 503 s on 16 vCPUs (AMD EPYC).", "a search with the learned potential PET-MAD (47 atoms): 762 s on 32 vCPUs (AMD EPYC).", "PBEsol relaxation in VASP, 4 runs (47 atoms): 269 to 437 s each on 32 vCPUs (AMD EPYC, Intel Xeon).", "PBEsol forces on displaced atoms in VASP, 6 runs (47 atoms): 1,357 to 2,273 s each on 32 vCPUs (AMD EPYC, Intel Xeon).", "r²SCAN+rVV10 relaxation in VASP, 2 runs (47 atoms): 840 to 1,621 s each on 32 vCPUs (AMD EPYC).", "PBEsol permittivity and Born charges by perturbation theory in VASP, 2 runs (47 atoms): 1,679 to 1,698 s each on 32 vCPUs (AMD EPYC, Intel Xeon).", "r²SCAN+rVV10 forces on displaced atoms in VASP, 4 runs (47 atoms): 949 to 3,095 s each on 32 vCPUs (AMD EPYC, Intel Xeon).", "r²SCAN+rVV10 relaxation under constant forces in VASP, 2 runs (47 atoms): 1,089 to 1,337 s each on 32 vCPUs (AMD EPYC).", "r²SCAN+rVV10 levels on a fine mesh in VASP (47 atoms): 1,442 s on 32 vCPUs (AMD EPYC).", "PBEsol relaxation under constant forces in VASP, 2 runs (47 atoms): 389 to 680 s each on 32 vCPUs (AMD EPYC).", "PBEsol levels on a fine mesh in VASP, 2 runs (47 atoms): 1,126 to 1,194 s each on 32 vCPUs (AMD EPYC).", "LDA relaxation in VASP (47 atoms): 470 s on 32 vCPUs (AMD EPYC).", "LDA forces on displaced atoms in VASP, 3 runs (47 atoms): 225 to 2,031 s each on 32 vCPUs (AMD EPYC).", "LDA permittivity and Born charges by perturbation theory in VASP (47 atoms): 2,064 s on 32 vCPUs (Intel Xeon).", "LDA relaxation under constant forces in VASP, 2 runs (47 atoms): 154 to 287 s each on 32 vCPUs (AMD EPYC, Intel Xeon).", "LDA levels on a fine mesh in VASP (47 atoms): 800 s on 32 vCPUs (AMD EPYC).", "HSE06 single point in VASP (47 atoms): 1,511 s on 32 vCPUs (Intel Xeon).", "dielectric-dependent hybrid single point in VASP (47 atoms): 1,730 s on 32 vCPUs (AMD EPYC)."]}